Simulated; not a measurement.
{"formula": "Cu5Ag", "space_group": "Pmmm", "property": "plasma frequency and Fermi velocity", "method": {"name": "r²SCAN", "program": "The DFT code and BoltzTraP2 26.3.1", "known_error": "In our tests on 28 metals, its plasma frequencies missed the measured ones by 13% in the median and were mostly too high, most of all in the magnets Fe and FeSn, at 1.7 and 2.6 times the measured."}, "notes": ["BoltzTraP2 interpolated the bands from 3024 irreducible k-points. The sums over the Fermi surface are at 300 K, without spin–orbit coupling. The plasma frequency is Drude's, unscreened. All electrons are taken to have one mean free path λ, which isn't calculated. Correlations that make electrons heavier are left out."], "structure": {"cell": {"a": 2.647, "b": 3.5, "c": 8.076}, "sites": [["Cu", "1a", 0, 0, 0], ["Cu", "2q", 0, 0, 0.309], ["Cu", "2t", 0.5, 0.5, 0.1566], ["Ag", "1h", 0.5, 0.5, 0.5]], "relaxed_in": "r²SCAN", "starting_structure": "a calculated one from the Open Quantum Materials Database"}, "values": {"plasma_frequency_eV": 8.44, "rms_fermi_velocity_1e5_m_per_s": 11.1, "resistivity_times_mean_free_path_1e-16_ohm_m2": 7.83, "lowest_plasma_frequency_eV": 8.17, "highest_plasma_frequency_eV": 8.72, "resistivity_times_mean_free_path_along_best_axis_1e-16_ohm_m2": 7.46, "resistivity_times_mean_free_path_along_worst_axis_1e-16_ohm_m2": 8.07}, "ground_state": {"method": "r²SCAN", "program": "dft", "energy_above_hull_meV_per_atom": 65, "magnetic_order": "none"}, "notes_on_the_results": {"notes": ["The plasma frequency is 8.72 eV along b, 8.42 along c and 8.17 along a, with a root mean square of 8.44. On their own k-mesh, these sums have 0.28 states per eV and atom at the Fermi level.", "The resistivity times λ is 7.46 × 10⁻¹⁶ Ω m² along b, 7.98 along a and 8.07 along c, with a harmonic mean of 7.83."]}, "run_times": {"this_property": ["r²SCAN single point with band energies, 4 runs (6 atoms, 576 k-points): from 17 s (bands at 175 k-points) to 25 s (bands at 320 k-points) on 4 vCPUs (Intel Xeon), summing to 90 s.", "r²SCAN single point with band energies, 5 runs (6 atoms, 576 k-points): from 8 s (bands at 441 k-points) to 10 s (bands at 1,118 k-points) on 16 vCPUs (AMD EPYC), summing to 43 s.", "BoltzTraP2, band interpolation and Boltzmann transport, 4 runs (6 atoms, 6 bands): from 10 s (175 irreducible k-points) to 61 s (3,024 irreducible k-points) on 4 vCPUs (AMD EPYC), summing to 96 s.", "Together these used 24 vCPU-minutes."]}}